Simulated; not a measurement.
{"formula": "BiCoF6", "space_group": "P-1", "property": "electronic permittivity and Born charges", "method": {"name": "HSE06 perturbation theory, with the ions held, on the structure from r²SCAN+U (U = 2.3 eV on Co), in its magnetic order", "program": "dft", "known_error": "In our tests of HSE06 on 15 magnetic insulators, beside four in which it gave no value or didn't finish, the electronic permittivity was typically 6% from the measured one, and no crystal's mean error was much over 10%, except in two compounds of Eu, whose values were 20 and 51% too high."}, "notes": ["The indices and the reflectance, at normal incidence, hold well below the gap and above the vibrations, and the polarisability is by Clausius and Mossotti's relation. A single permittivity is a mean over directions, and the single index and the reflectance follow from the mean electronic permittivity. The principal indices are listed lowest first, and the birefringence is their spread.", "Tensors have x along a and y in the plane of a and b, and a Born tensor is that of the atom at its site's listed position, with a row for each direction of the field. An element's sites are numbered in the structure's order.", "The structure's stability wasn't tested in HSE06.", "The values leave out spin–orbit coupling.", "The remaining notes are on the crystal's structure and ground state.", "In our tests on five chlorides and bromides, the gap in r²SCAN with a U was up to 1.5 eV too narrow. We have tested no fluoride, whose gap may be several eV too narrow.", "r²SCAN+U can choose the wrong magnetic order, or give one to a crystal that really has none.", "With a U, an order of the d orbitals can distort a crystal far more than it really does."], "structure": {"cell": {"a": 5.222, "b": 5.241, "c": 5.745, "alpha": 63.33, "beta": 63.3, "gamma": 60.85}, "sites": [["Bi", "1a", 0, 0, 0], ["Co", "1h", 0.5, 0.5, 0.5], ["F", "2i", 0.1308, 0.4212, 0.7293], ["F", "2i", 0.2794, 0.8718, 0.2689], ["F", "2i", 0.4158, 0.7186, 0.7319]], "relaxed_in": "r²SCAN+U (U = 2.3 eV on Co)", "starting_structure": "a calculated one, made by putting other elements into a structure from the Materials Project or the Crystallography Open Database and relaxing it with the learned potential PET-OMat"}, "values": {"electronic_permittivity": 2.9, "refractive_index": 1.7, "principal_refractive_indices": [1.672, 1.699, 1.738], "birefringence": 0.067, "reflectance_below_the_gap": 0.068, "electronic_polarisability_Å3_per_formula_unit": 10.9, "electronic_permittivity_tensor": [[2.84, 0.04, -0.05], [0.04, 2.85, 0.02], [-0.05, 0.02, 3.01]], "born_charges_e": [{"site": "Bi", "mean": 4.55, "tensor": [[4.43, 0.52, 0.04], [-0.5, 4.47, 0.02], [0.03, -0.01, 4.74]]}, {"site": "Co", "mean": 3.8, "tensor": [[3.66, -0.58, -0.09], [0.86, 3.64, 0.11], [-0.16, 0.09, 4.1]]}, {"site": "F1", "mean": -1.41, "tensor": [[-1.66, -0.58, 0.98], [-0.65, -1.09, 0.58], [0.98, 0.59, -1.48]]}, {"site": "F2", "mean": -1.36, "tensor": [[-1.66, 0.55, -0.96], [0.48, -0.95, 0.53], [-0.95, 0.5, -1.47]]}, {"site": "F3", "mean": -1.41, "tensor": [[-0.73, 0.06, 0], [-0.01, -2.02, -1.17], [0.03, -1.13, -1.48]]}]}, "ground_state": {"method": "r²SCAN+U", "program": "dft", "energy_above_hull_meV_per_atom": 51, "magnetic_order": "antiferromagnetic"}, "notes_on_the_results": {"notes": ["The remaining notes are on the crystal's structure and ground state.", "The crystal's relaxation began in space group R-3 with 8 atoms in the primitive cell, and didn't keep that symmetry."]}, "run_times": {"this_property": ["HSE06 single point, with its SCF unconverged (16 atoms, 18 k-points, spin-polarised): 58 s on 16 vCPUs (AMD EPYC).", "HSE06 single point (16 atoms, 18 k-points, spin-polarised): 10 min on 16 vCPUs (AMD EPYC).", "HSE06 DFPT permittivity and Born charges with their ground state (16 atoms, 18 k-points, further k-points of its own for the field's response, spin-polarised): 8.2 min on 16 vCPUs (AMD EPYC).", "Together these used 5.2 vCPU-hours."]}}